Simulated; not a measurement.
{"formula": "RhAs3", "space_group": "Im-3", "property": "the elastic constants, and the bulk, shear and Young's moduli", "method": {"name": "small strains, starting from the crystal as relaxed in LDA", "program": "our DFT code", "run_in": "LDA", "as_run": ["Our DFT code strained the relaxed crystal, in LDA."], "in_general": "The cell is strained slightly along each independent direction, its atoms are relaxed, and the elastic constants are read from the stresses, in the ground state's own method and magnetic order. The moduli are Hill's means for a dense polycrystal at 0 K. They say how a perfect crystal gives at first, and nothing of when it yields or breaks. Our DFT code, VASP or ABINIT gives the forces and stresses, and our own scripts fit the constants to them. Outside our DFT code they also relax the atoms, and they correct VASP's stress for its cutoff."}, "notes": ["Our DFT code strained the relaxed crystal, in LDA."], "values": {"bulk_modulus_in_GPa": 139, "shear_modulus_in_GPa": 82, "Young's_modulus_in_GPa": 206}, "structure": {"cell": {"a": 8.4}, "sites": [["Rh", "8c", 0.25, 0.25, 0.25], ["As", "24g", 0, 0.1469, 0.3479]], "relaxed_in": "LDA", "starting_structure": "a measured one from the Crystallography Open Database"}, "notes_on_the_results": {"notes": ["Elastic constants in GPa (atoms relaxed under strains of about 2%): C₁₁ = 259, C₁₂ = 78.6, C₄₄ = 77.4.", "A polycrystal, by Hill's mean: bulk modulus 139 GPa, shear modulus 82.3 GPa, Young's modulus 206 GPa, Poisson's ratio 0.25."]}, "run_times": {"this_calculation": ["Our DFT code, LDA relaxation in a fixed cell for the elastic constants, 2 runs (16 atoms, 10×10×10 k-mesh): 96 s (4 steps) and 2.7 min (5 steps) on 16 vCPUs (AMD EPYC)."]}}